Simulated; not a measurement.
{"formula": "Mg3Sb2", "space_group": "P-3m1", "property": "surface energy and band edges", "of": {"face": "(1 0 -1 1)", "termination": "Mg, with Sb at 0.67 Å beneath it as cut"}, "method": {"name": "r²SCAN+rVV10 on a slab, with HSE06 for the band edges that are marked so", "program": "dft", "known_error": "In our tests on ten faces, ionisation energies were on average 0.4 eV off in HSE06 and 0.8 in r²SCAN, and up to 1.1 and 1.7 too low (MgO), and seven faces' affinities 0.3 and 0.4 eV off on average, and up to 0.9 and 1.2; the surface energy is untested."}, "notes": ["The cut breaks 10.7 Mg–Sb (2.81 to 3.10 Å) and 2.7 Mg–Mg (3.26 Å) bonds per nm², for the two new faces together.", "The Mg–Mg pairs were taken for bonds by their distances alone. Here those atoms are at most weakly bonded to each other, so those pairs are better read as contacts.", "The slab is bare and stoichiometric. A learned potential (PET-OMat) chose its cut and starting positions, from which r²SCAN+rVV10 relaxed it, with its middle held. A reconstruction may have been missed.", "The remaining notes are on the crystal's structure and ground state.", "A real form can lie above another if it is made at high pressure or temperature. DFT can also misrank two forms, as r²SCAN puts rutile above anatase, and hcp Co above bcc.", "Without spin–orbit coupling, a narrow gap in r²SCAN+rVV10 of a compound of Sb, Te, Hg or Tl can be too wide as well as too narrow.", "With spin–orbit coupling a gap in r²SCAN+rVV10 is usually too narrow, so it needn't be nearer the real one than the gap without."], "caution": "The crystal's structure or ground state is in some doubt; see the notes after the results.", "values": {"surface_energy_J_per_m2": 0.52, "ionisation_energy_eV": 3.74, "electron_affinity_eV": 3.18, "ionisation_energy_hse06_eV": 3.81, "electron_affinity_hse06_eV": 3.19, "gap_at_face_eV": 0.56, "tensile_surface_stress_averaged_over_directions_N_per_m": 0.7, "outer_atoms_move_out_from_slab_middle_A": {"Mg": -0.23}}, "measured": ["Measured on Mg3Sb2 (P-3m1): electron affinity 3 eV.", "Measured on Mg3Sb2 (P-3m1): ionisation energy 3.8 eV (photoemission threshold)."], "structure": {"cell": {"a": 4.554, "c": 7.216}, "sites": [["Mg", "1a", 0, 0, 0], ["Mg", "2d", "1/3", "2/3", 0.3666], ["Sb", "2d", "1/3", "2/3", 0.7721]], "relaxed_in": "r²SCAN+rVV10", "starting_structure": "a measured one from the Crystallography Open Database", "slab": {"atoms": 35, "thickness_A": 24.2, "surface_cell": {"a": 4.55, "b": 8.53, "gamma": 74.5}}}, "ground_state": {"method": "r²SCAN+rVV10", "program": "dft", "energy_above_hull_meV_per_atom": 7, "magnetic_order": "none"}, "notes_on_the_results": {"notes": ["The values leave out spin–orbit coupling, which takes the crystal's gap from 0.56 to 0.44 eV, and can move both band edges.", "The remaining notes are on the crystal's structure and ground state.", "The crystal lies 7 meV per atom above another structure of this formula, one from the Materials Project in space group Ia-3."]}, "run_times": {"this_property": ["The learned potential PET-OMat, first guess at the structure, which DFT may not use (5 atoms): 13 s on 4 vCPUs (AMD EPYC).", "The learned potential PET-OMat, screening and relaxations of candidate slabs, 3 runs (at most 128 atoms): from 32 s (1 face) to 3.1 min (12 faces) on 16 vCPUs, summing to 4.8 min.", "r²SCAN+rVV10 relaxation in a fixed cell, 6 runs (cell with vacuum): from 8 s (15 atoms, 25 k-points, 2 steps) to 28 s (35 atoms, 15 k-points, 5 steps) on 16 vCPUs (AMD EPYC), summing to 1.9 min.", "r²SCAN+rVV10 relaxation in a fixed cell, 2 runs (cell with vacuum): 6 s (10 atoms, 25 k-points, 3 steps) and 19 s (20 atoms, 15 k-points, 5 steps) on 4 vCPUs (AMD EPYC 9R45).", "r²SCAN+rVV10 single point, 7 runs (cell with vacuum): from 9 s (25 atoms, 8 k-points) to 33 s (35 atoms, 28 k-points) on 16 vCPUs (AMD EPYC), summing to 2.5 min.", "r²SCAN+rVV10 single point, 9 runs: from 7 s (5 atoms, 280 k-points) to 33 s (20 atoms, 28 k-points, cell with vacuum) on 4 vCPUs, summing to 2.5 min.", "r²SCAN+rVV10 single point with band energies, 4 runs (cell with vacuum): from 11 s (15 atoms, 49 k-points, bands at 12 k-points) to 54 s (35 atoms, 28 k-points, bands at 29 k-points) on 16 vCPUs (AMD EPYC), summing to 2.5 min.", "r²SCAN+rVV10 single point with band energies, 2 runs (5 atoms, bands at 1 k-point): 7 s (144 k-points) and 7 s (196 k-points) on 4 vCPUs (AMD EPYC).", "HSE06 single point with band energies (5 atoms, 144 k-points, bands at 2 k-points): 11 s on 16 vCPUs (AMD EPYC).", "HSE06 single point, 4 runs (cell with vacuum): from 25 s (10 atoms, 16 k-points) to 18 min (25 atoms, 8 k-points) on 16 vCPUs (AMD EPYC), summing to 37 min.", "Together these used 13 vCPU-hours.", "These runs were for 4 cuts of its faces together."]}}